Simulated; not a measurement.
{"formula": "Pb4O(BO3)(PO4)", "space_group": "P2_1/c", "property": "point defect", "of": {"defect": "Cl on O's site", "site": ["O", "4e", 0.2098, 0.7202, 0.1639]}, "method": {"name": "HSE06 supercell at one k-point, with the atoms held where r²SCAN left them after a search in PBEsol, and corrected for its size", "program": "VASP 6.6.1, with our DFT code for the band gap and the permittivities, and pydefect 0.10.1 for the correction"}, "notes": ["A charge more negative than −1 would be unusual for this defect, and isn't counted. Its last electrons may be trapped on the host's atoms beside it.", "In such a compound of Pb, HSE06's gap may be too wide as well as too narrow, and the levels' depths err with it.", "The remaining notes are on the crystal's structure and ground state.", "The gap in r²SCAN is typically 20 to 30% too narrow, by our tests.", "With spin–orbit coupling a gap in r²SCAN is usually too narrow, so it needn't be nearer the real one than the gap without."], "caution": "Some of these results are doubtful; see the notes after them.", "values": {"host_band_gap_eV": 3.91, "stable_charges": [1, -1], "further_charges_may_be_stable": true, "transition_levels": [{"charges": "+1/-1", "above_valence_band_eV": 2.89, "below_conduction_band_eV": 1.02}]}, "structure": {"cell": {"a": 10.202, "b": 7.029, "c": 13.004, "beta": 112.93}, "sites": [["Pb", "4e", 0.0465, 0.1966, 0.4247], ["Pb", "4e", 0.2594, 0.0086, 0.7938], ["Pb", "4e", 0.2724, 0.5085, 0.7688], ["Pb", "4e", 0.3662, 0.7278, 0.0674], ["B", "4e", 0.0398, 0.7396, 0.3585], ["P", "4e", 0.3974, 0.2503, 0.1031], ["O", "4e", 0.0251, 0.126, 0.5983], ["O", "4e", 0.0347, 0.0973, 0.2123], ["O", "4e", 0.1851, 0.7484, 0.8859], ["O", "4e", 0.2098, 0.7202, 0.1639], ["O", "4e", 0.2941, 0.0821, 0.0917], ["O", "4e", 0.3242, 0.1093, 0.5055], ["O", "4e", 0.4323, 0.1417, 0.7141], ["O", "4e", 0.4627, 0.6767, 0.4022]], "relaxed_in": "r²SCAN", "starting_structure": "a measured one from the Crystallography Open Database"}, "ground_state": {"method": "r²SCAN", "program": "our DFT code", "energy_above_hull_meV_per_atom": 0, "magnetic_order": "none"}, "notes_on_the_results": {"notes": ["Charges from +3 to −3 were calculated, in a supercell of 112 atoms whose images lie 12.4 Å apart. There, at one mean-value k-point, away from Γ, VASP relaxed 27 defect structures with PBEsol, and then, with r²SCAN, the best at each charge that the defect held. A relaxation stops, often at its first step in the second functional, once it is predicted to gain under 4 meV more in the first or 8 meV in the second, and that gain is counted. One that runs out of steps may have up to 50 meV left. The size correction (after Kumagai and Oba) uses a static permittivity of 20 to 33 by axis. Of three sites it is on the one that is lowest at a charge of +1, by 0.98 and 1.04 eV in PBEsol. Its other charges were started only there, and on another site its levels may differ. Of the eight sites that O has, only three were calculated.", "VASP then ran HSE06 on six of the defect's structures and on the perfect cell, with the atoms held. Those are the states that were stable in r²SCAN or might become so, and the hybrid hasn't tested any other charge. The valence-band top is the perfect cell's highest level, moved by r²SCAN's step from its k-point to the true top, and the gap of 3.9 eV is HSE06's by our DFT code. These values leave out spin–orbit coupling, which narrows the ground state's gap by 0.23 eV.", "The study in r²SCAN has these doubts. At a charge of −3, but for the move of the conduction-band bottom to HSE06's, electrons are bound hardly more deeply than in the perfect crystal, if at all, and may lie on the host. So that charge isn't counted. Whether a charge more negative than −1 is stable isn't known, since that turns on an energy that this method can't give. The hybrid ran only on its structures, so a level beside a charge of −3 isn't settled here either.", "As the Fermi level rises through the gap, the defect's charge seems to go from +1 to −1, then −3. (+1/−1) lies 2.89 eV above the valence-band top and 1.02 eV below the conduction-band bottom. It takes more than one electron at once (negative U), and there the charge 0 lies 0.46 eV higher. (−1/−3) isn't settled, and came out 3.53 eV above the valence-band top and 0.38 eV below the conduction-band bottom. It takes more than one electron at once (negative U), and there the charge −2 lies 0.26 eV higher.", "Counting from the valence-band top, the study from r²SCAN's energies, in the same gap, has (+1/−1) at 2.83 eV; (−1/−3) at 3.50 eV. Not all of that study's levels are settled.", "At a charge of +1, it has 4 Pb at 2.69 to 2.80 Å and 5 O at 3.00 to 3.27 Å, where O had 4 Pb at 2.24 to 2.42 Å and 5 O at 2.95 to 3.38 Å. At a charge of −1, it has 3 Pb at 2.75 to 3.00 Å, 2 B at 2.80 to 2.85 Å and 7 O at 2.94 to 3.35 Å, where O had 4 Pb at 2.24 to 2.42 Å and 2 O at 2.95 to 3.53 Å (of which 2 Pb are now 3.78 to 4.63 Å away), and lies 2.7 Å off the site. At a charge of −3, it has 3 Pb at 2.77 to 2.90 Å, 2 B at 2.77 to 2.82 Å and 6 O at 2.91 to 3.18 Å, where O had 4 Pb at 2.24 to 2.42 Å and 1 O at 2.95 Å (of which 2 Pb are now 3.73 to 4.45 Å away), and lies 2.6 Å off the site, and 2 Pb atoms have moved 0.8 to 0.9 Å off their sites.", "At a charge of −3 at least one starting structure didn't settle, or rearranged the whole cell, and is left out.", "At a charge of −1 and −3 it has moved so far that it is really an interstitial beside a vacancy. Only the nearest neighbours are listed, so longer bonds may be left out.", "The remaining notes are on the crystal's structure and ground state.", "The ground state's band edges weren't searched for again with spin–orbit coupling, so its gap with that may be too wide."], "on_the_method": {"known_error": "Twenty donors' levels were 0.13 eV from measured ones on average, but the eight deeper than 0.1 eV were 0.3 off and the worst 1.2."}}, "run_times": {"this_property": ["Our DFT code, r²SCAN single point (56 atoms, 12 k-points): 13 s on 16 vCPUs (Intel Xeon).", "Our DFT code, HSE06 single point with band energies (56 atoms, 9 k-points, bands at 1 k-point): 5.0 min on 32 vCPUs (Intel Xeon).", "Our DFT code, r²SCAN single point with band energies (56 atoms, 24 k-points, bands at 4 k-points): 12 s on 16 vCPUs (AMD EPYC).", "Our DFT code, r²SCAN DFPT Γ-point phonons, permittivity and Born charges with their ground state (56 atoms, 12 k-points, further k-points of its own for the field's response): 3.5 min on 16 vCPUs (AMD EPYC).", "pydefect, finite-size charge corrections, 44 runs: 2 to 6 s each on 4 vCPUs, summing to 1.9 min.", "Its runs, timed or not, include those on the perfect crystal, and the semilocal search for the defect's structures."]}}